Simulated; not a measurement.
{"formula": "Rb2DyTmSe4", "space_group": "P2/m", "property": "band gap", "method": {"name": "HSE06, without phonons or spin–orbit coupling", "program": "our DFT code", "known_error": "In our tests on six semiconductors with 4f electrons in the core, HSE06's gap was narrower than the measured one, mostly an edge of absorption, by 0.35 eV on average and by up to 0.6."}, "notes": ["Real 4f levels can lie within the gap, and absorb light below it.", "Coordinates of k are in the reciprocal axes of the conventional cell.", "The remaining notes are on the crystal's structure and ground state.", "Dy and Tm are calculated as trivalent, with their 4f electrons held in the core, so those moments and levels are left out. Their PAW files are pslibrary's, regenerated with an added f projector that was set by agreement with VASP.", "Tm's empty 4f level may really lie below the conduction band, and narrow the gap."], "structure": {"cell": {"a": 7.206, "b": 4.161, "c": 8.247, "beta": 106.94}, "sites": [["Rb", "1a", 0, 0, 0], ["Rb", "1e", 0.5, 0.5, 0], ["Dy", "1f", 0, 0.5, 0.5], ["Tm", "1g", 0.5, 0, 0.5], ["Se", "2m", 0.2351, 0, 0.6966], ["Se", "2n", 0.271, 0.5, 0.3047]], "relaxed_in": "r²SCAN+rVV10", "starting_structure": "a calculated one from the Alexandria database"}, "values": {"band_gap_eV": 2.72, "gap_type": "direct", "valence_top_at": "Γ", "conduction_bottom_at": "Γ", "least_direct_gap_eV": 2.72}, "ground_state": {"method": "r²SCAN+rVV10", "program": "our DFT code", "energy_above_hull_meV_per_atom": 1, "band_gap_eV": 2.25, "magnetic_order_without_4f_moments": "none"}, "notes_on_the_results": {"notes": ["The conduction bands are as low at the zone-boundary point k = (0.5, 0.5, −0.5), to within 0.01 eV."]}, "run_times": {"this_property": ["Our DFT code, HSE06 single point with band energies (8 atoms, 48 k-points, bands at 4 k-points): 2.5 min on 16 vCPUs (Intel Xeon)."]}}